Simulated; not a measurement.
{"formula": "BaTi3Nb4O17", "space_group": "Cmcm", "property": "effective masses", "method": {"name": "r²SCAN without spin–orbit coupling or phonons, as the bare bands' conductivity masses, averaged over each edge's carriers at 300 K", "program": "The DFT code and BoltzTraP2 26.3.1", "known_error": "We have no test on bands as narrow as its holes', whose masses depend strongly on the functional, and whose real carriers often hop as small polarons, while in our tests the electrons' masses of 12 semiconductors were 8% off HSE06's."}, "notes": ["A carrier's mass is the harmonic mean over directions.", "The distance to the next band is the least at one k-point, among the states within 0.1 eV of the edge.", "Values are capped at 50 mₑ. A heavier mass is only rough, and the interpolation's noise can make it far too light.", "Coordinates of k are in the reciprocal axes of the conventional cell.", "The remaining notes are on the crystal's structure and ground state.", "The gap in r²SCAN is typically 20 to 30% too narrow, by our tests."], "values": {"electron_mass_mₑ": 1.9, "electron_masses_by_direction_mₑ": {"along b": 0.95, "along a": 2.1, "along c": 46}, "electron_density_of_states_mass_mₑ": 4.5, "effective_density_of_conduction_states_at_300_K_per_cm3": 2.4e+20, "conduction_bottom_at": "zone-boundary point k = (0.5, 0.5, 0)", "distance_to_the_next_conduction_band_eV": 0.0, "hole_mass_mₑ": 3.6, "hole_masses_by_direction_mₑ": {"along a": 2.3, "along b": 2.4, "along c": "over 50"}, "hole_density_of_states_mass_mₑ": 4.5, "effective_density_of_valence_states_at_300_K_per_cm3": 2.4e+20, "valence_top_at": "Γ", "distance_to_the_next_valence_band_eV": 0.0}, "structure": {"cell": {"a": 6.643, "b": 8.989, "c": 21.179}, "sites": [["Ba", "4c", 0, 0.476, 0.25], ["Ti", "4a", 0, 0, 0], ["Ti", "8f", 0, 0.3868, 0.5563], ["Nb", "8f", 0, 0.1557, 0.6596], ["Nb", "8f", 0, 0.2355, 0.1052], ["O", "4c", 0, 0.7973, 0.25], ["O", "8f", 0, 0.0482, 0.1633], ["O", "8f", 0, 0.1674, 0.5628], ["O", "8f", 0, 0.3849, 0.6398], ["O", "8f", 0, 0.394, 0.043], ["O", "16h", 0.1949, 0.1115, 0.0506], ["O", "16h", 0.2034, 0.3181, 0.158]], "relaxed_in": "r²SCAN", "starting_structure": "a calculated one from the Open Quantum Materials Database"}, "ground_state": {"method": "r²SCAN", "program": "dft", "energy_above_hull_meV_per_atom": 15, "magnetic_order": "none"}, "notes_on_the_results": {"notes": ["Holes, whose edge lies at Γ: 2.33 mₑ along a, 2.42 along b and 2800 along c, with a harmonic mean of 3.56. Their density-of-states mass, with all bands and valleys, is 4.50 mₑ. Two bands meet at the edge."]}, "run_times": {"this_property": ["r²SCAN single point with band energies, 5 runs (50 atoms, 16 k-points): from 39 s (bands at 30 k-points) to 2.8 min (bands at 320 k-points) on 16 vCPUs (AMD EPYC), summing to 9.3 min.", "BoltzTraP2, band interpolation and Boltzmann transport (50 atoms, 12 bands, 396 irreducible k-points): 4 s on 4 vCPUs (AMD EPYC).", "Together these used 2.5 vCPU-hours."]}}